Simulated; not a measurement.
{"formula": "KNa2ZnF6", "space_group": "P2_1/c", "property": "magnetic ground state among collinear orders", "method": {"name": "r²SCAN", "program": "dft", "known_error": "On oxides and halides that come out as metals without a U in our tests, it told rightly whether a magnet has a net moment or is an antiferromagnet in 25 of 44, and gave moments to 32 of 38 that have no magnetic order. Its competing phases and elements may have used any of our builds. Put on one zero, their energies agreed within 0.13 meV per atom in nine of ten, but about one magnetic run in fifty ended in another state."}, "notes": ["The moments are spins alone, and a site's is that within a sphere whose radius is about 0.4 of its atom's shortest bond.", "A label such as F1 counts that element's sites, in the structure's order.", "Without a U, r²SCAN can turn an insulating oxide or halide with moments into a metal.", "r²SCAN can give a metal moments that are too large, or that the real one lacks, and can choose the wrong order."], "caution": "Some of these results are doubtful; see the notes after them.", "values": {"magnetic_order": "ferromagnetic", "kind_of_order_is_decided_in_this_method": false, "net_moment_μB_per_formula_unit": 1.0, "magnetisation_T": 0.084, "site_moments_μB": {"Zn": 0.31, "F1": 0.17, "F2": 0.03, "F3": 0.14}, "spin_polarisation_at_fermi_level_percent": -100, "whole_band_gap_of_the_insulating_spin_eV": 6.73, "list_of_orders": [{"order": "parallel spins", "energy_meV_per_magnetic_atom": 0}, {"order": "spins opposed in all of the Zn–Zn pairs at 5.54 Å, none at 5.74 Å and none at 6.11 Å", "energy_meV_per_magnetic_atom": 1.3}, {"order": "spins opposed in none of the Zn–Zn pairs at 5.54 Å, half at 5.74 Å and all at 6.11 Å", "energy_meV_per_magnetic_atom": 1.4}, {"order": "spins opposed in none of the Zn–Zn pairs at 5.54 Å, half at 5.74 Å and none at 6.11 Å", "energy_meV_per_magnetic_atom": 1.7}]}, "structure": {"cell": {"a": 5.543, "b": 6.114, "c": 9.725, "beta": 122.67}, "sites": [["K", "2a", 0, 0, 0], ["Na", "4e", 0.2051, 0.0309, 0.7194], ["Zn", "2d", 0.5, 0, 0.5], ["F", "4e", 0.1963, 0.1471, 0.4848], ["F", "4e", 0.2094, 0.74, 0.8626], ["F", "4e", 0.4432, 0.1413, 0.3068]], "relaxed_in": "r²SCAN", "starting_structure": "a calculated one from the Alexandria database"}, "ground_state": {"method": "r²SCAN", "program": "dft", "energy_above_hull_meV_per_atom": 44}, "notes_on_the_results": {"notes": ["By their coarse meshes of k-points, the list's energies can be several meV off.", "The polarisation is averaged over about 0.1 eV, and is negative since it favours the minority spin.", "The magnetic order is undecided, since the lowest states are too close to rank with confidence. One of them has opposed spins and no net moment, and the values are for another.", "This is the lowest state found from nine collinear starts. The list's distances and energies, per Zn, are from rougher runs with fewer k-points, on the structure relaxed from parallel spins. With the full k-points, and relaxed only where that promised a gain, the best other state lies 1.3 meV per Zn higher. The list leaves out further states, from +1.7 up.", "It is a half-metal, with its gap in the majority spin."]}}